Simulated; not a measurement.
{"formula": "Cu2AuZn", "space_group": "Pmm2", "property": "optical response and colour of a metal", "method": {"name": "r²SCAN", "program": "dft", "known_error": "In our tests on 21 metals, its reflectance near 633 nm missed the measured one by 4 percentage points in the median, but by 19 to 28 in copper, TiN and AuAl₂, and in an earlier test by 38 in VN."}, "notes": ["The spectrum is that of independent particles, without local fields or spin–orbit coupling. The free electrons' damping isn't calculated, but taken as 0.1 eV. The transitions between bands are smeared by 0.1 eV, and their lifetimes, which would smooth peaks and dips, are left out.", "A reflectance is a flat surface's at normal incidence, and the colour is that of its mirror reflection in daylight. They and ε are means over polarisations. The film is free-standing and has that mean ε, and the sunlight is AM1.5G. The sphere is far smaller than the wavelength, and a value for a range is a mean over photon energy.", "r²SCAN puts the filled d bands of Cu and Au too high, so any transitions from them begin too low, in a true metal by some tenths of an eV.", "The lowest plasmon is taken as the first energy at which ε₁ rises through zero with an ε₂ under 2, or under 5 if that zero is sharp."], "values": {"unscreened_plasma_energy_of_free_electrons_eV": 8.39, "least_unscreened_plasma_energy_over_polarisations_eV": 8.29, "polarisation_of_plasmon_and_onset": "none, as they are those of the mean ε", "lowest_plasmon_eV": null, "interband_onset_eV": null, "reflectance_percent": {"450 nm": 50, "550 nm": 71, "633 nm": 88, "650 nm": 89}, "permittivity_at_633_nm": {"ε1": -15, "ε2": 4.1}, "interband_ε2": {"0.5 eV": 80, "0.75 eV": 39, "1 eV": 21, "1.25 eV": 9.6, "1.5 eV": 5.4, "2 eV": 3.3, "3 eV": 7.7, "5 eV": 5.3}, "plasmonic_quality_−ε1/ε2_at_633_nm": 3.6, "colour_CIELAB": {"L*": 88, "a*": 5, "b*": 19, "C*": 20}, "sunlight_absorbed_by_an_opaque_piece_percent": 19, "daylight_through_a_10_nm_film_percent": 48, "width_of_hyperbolic_range_eV": 0.0, "absorption_of_a_small_sphere_in_water_um2_per_um3": {"400 to 700 nm": 28, "700 to 1350 nm": 1.0}, "mean_interband_ε2_from_800_to_2500_nm": 27}, "structure": {"cell": {"a": 2.792, "b": 3.492, "c": 5.56}, "sites": [["Cu", "1a", 0, 0, 0], ["Cu", "1d", 0.5, 0.5, 0.2185], ["Au", "1a", 0, 0, 0.491], ["Zn", "1d", 0.5, 0.5, 0.7675]], "relaxed_in": "r²SCAN", "starting_structure": "a calculated one from the Alexandria database"}, "ground_state": {"method": "r²SCAN", "program": "dft", "energy_above_hull_meV_per_atom": 29, "magnetic_order": "none"}, "notes_on_the_results": {"notes": ["The free electrons' plasma energy is 8.39 eV (8.5 along a, 8.3 along b and 8.4 along c). The mean ε₁ first rises through zero at 9.93 eV, but with an ε₂ of 2.3 that is too damped to count as a plasmon. With such a loss a zero counts only if its width is under a fifth of its energy, and this one's width is more than that energy. The mean ε has no plasmon up to 21 eV.", "Up to 8 eV, the mean ε₂ of the transitions between bands has a local peak of 7.9 at 3.4 eV. It is already over 1 at 0.3 eV, the lowest energy that is looked at, so no onset is given.", "At 633 nm, depending on the polarisation, it reflects 86% along a, 87% along b and 91% along c, a contrast of 5 points.", "The absorption of a small sphere of it in water has no strong, clear peak between 0.5 and 5 eV, but rises to 91 μm² per μm³ by 5 eV. The sphere's plasmon needs ε₁ near −3.5 and a small ε₂.", "The remaining notes are on the crystal's structure and ground state.", "The crystal lies 29 meV per atom above another structure of this formula, one from Alexandria in space group P4/mmm."]}, "run_times": {"this_property": ["r²SCAN single point with independent-particle optics (4 atoms, 1,080 k-points, 540-point k-mesh for the optics, 54 bands, k·p interpolation between the k-points): 68 s on 4 vCPUs (Intel Xeon)."]}}